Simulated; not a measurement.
{"formula": "V3PtN", "space_group": "C2/m", "property": "electric field gradients and quadrupole couplings", "method": {"name": "r²SCAN", "program": "dft", "known_error": "In our tests on 74 crystals, none a known magnet or with a U, 83 quadrupole couplings lay typically 10% from the measured ones, but small ones can be far off, and in four salts with nearly degenerate d orbitals Fe's Mössbauer splittings were mostly 1.6 to 3 times too large."}, "notes": ["The gradients are for atoms at rest. Vzz is the tensor's principal value of largest size. A coupling is the size of eQVzz/h, for the isotope's tabulated quadrupole moment Q (Stone, IAEA, INDC(NDS)-0833, 2021). A site's number counts its element's sites in the structure's order.", "Spin–orbit coupling is left out, which can move the gradients at and beside Pt. In our tests it moved some heavy elements' by next to nothing, and Bi's in Bi₂Se₃ by over half.", "The gradients are those of the magnetic state, whose order, uneven filling of the orbitals or slight distortion can give a site a gradient or an asymmetry that the structure's symmetry forbids. Where it makes a site's atoms differ, the largest is given. An NQR line leaves out the hyperfine field of that order, which would split it.", "The remaining notes are on the crystal's structure and ground state.", "r²SCAN can give a metal moments that are too large, or that the real one lacks, and can choose the wrong order."], "caution": "Some of these results are doubtful; see the notes after them.", "structure": {"cell": {"a": 10.142, "b": 2.784, "c": 9.661, "beta": 118.89}, "sites": [["V", "4i", 0.1139, 0, 0.1404], ["V", "4i", 0.1275, 0, 0.6363], ["V", "4i", 0.3724, 0, 0.1072], ["Pt", "4i", 0.3848, 0, 0.6066], ["N", "4i", 0.2554, 0, 0.8706]], "relaxed_in": "r²SCAN", "starting_structure": "a calculated one from the Alexandria database"}, "values": {"sites": {"V1": {"Vzz_1e21_V_per_m2": -2.96, "asymmetry": 0.93, "Vzz_axis": "at 47° to its shortest bond (to N)", "isotope": "51V", "quadrupole_coupling_size_MHz": 3.72, "highest_NQR_line_MHz": 0.723}, "V2": {"Vzz_1e21_V_per_m2": -1.8, "asymmetry": 0.17, "Vzz_axis": "towards a neighbouring N", "isotope": "51V", "quadrupole_coupling_size_MHz": 2.27, "highest_NQR_line_MHz": 0.485}, "V3": {"Vzz_1e21_V_per_m2": -1.92, "asymmetry": 0.41, "Vzz_axis": "at 47° to its shortest bond (to N)", "isotope": "51V", "quadrupole_coupling_size_MHz": 2.41, "highest_NQR_line_MHz": 0.508}, "Pt": {"Vzz_1e21_V_per_m2": null}, "N": {"Vzz_1e21_V_per_m2": -0.13, "asymmetry": 0.54, "isotope": "14N", "quadrupole_coupling_size_MHz": 0.063, "highest_NQR_line_MHz": 0.056}}}, "ground_state": {"method": "r²SCAN", "program": "dft", "energy_above_hull_meV_per_atom": 91, "magnetic_order": "antiferromagnetic"}, "notes_on_the_results": {"notes": ["In 10²¹ V/m², Vzz comes out as −8.09 (asymmetry 0.63) at Pt. That isn't given as a value, since it's what is left of large parts that cancel, on which our codes have disagreed.", "By Löwdin's projections, V1's d orbitals hold 3.90 electrons, and dxy + dx²−y² − (dxz + dyz)/2 − dz² is −0.03, with z along the axis of Vzz; V2's d orbitals hold 3.89 electrons, and dxy + dx²−y² − (dxz + dyz)/2 − dz² is +0.12, with z along the axis of Vzz; V3's d orbitals hold 3.89 electrons, and dxy + dx²−y² − (dxz + dyz)/2 − dz² is −0.07, with z along the axis of Vzz. These counts move charge from anions to cations, so they compare only between sites with like neighbours, and to about 0.03 electron. A positive imbalance makes Vzz more positive, but uneven p orbitals, which aren't counted, often outweigh it.", "At N, a coarser mesh of k-points may change the gradient by up to a quarter, or by 0.04 × 10²¹ V/m² where it is small.", "Where the asymmetry is near 1, Vzz's sign and axis say little.", "The remaining notes are on the crystal's structure and ground state.", "The crystal lies 91 meV per atom above another structure of this formula, one built by analogy with a form of Mn₃PtN, in space group Pm-3m."]}, "run_times": {"this_property": ["r²SCAN single point with electric field gradients, 2 runs (20 atoms, spin-polarised): 8.2 min (400 k-points) and 16 min (840 k-points) on 16 vCPUs (Intel Xeon).", "r²SCAN single point (20 atoms, 400 k-points, spin-polarised): 10 min on 16 vCPUs (Intel Xeon).", "Together these used 9.1 vCPU-hours."]}}